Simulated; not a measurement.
{"formula": "TaIr2", "space_group": "Cmmm", "property": "orbital make-up of the electronic states", "method": {"name": "r²SCAN, with Löwdin's projections of the states", "program": "our DFT code", "known_error": "In our tests on 61 crystals, our DFT code and VASP agreed within 0.05 eV on a centre and 1 point on a share nine times in ten, but another choice of orbitals often changes a share by 10 to 60% of itself, and typically moves a centre by 0.1 eV, or by 0.3 for an early metal's d and 0.7 for a metal's p."}, "notes": ["Our DFT code projects the states on free atoms' orbitals, made orthogonal by Löwdin's method, and our own script averages over energy, so counts and shares are approximate.", "A shell's centre is the mean energy of the middle 80% of its filled states, over all its element's atoms, and its marks are the means around their 10% and 90% points. Its count includes its share of the bonds, so a formally empty shell has one too.", "Energies are from the Fermi level, and states are counted down to −12 eV, or −17 for Ta 5d. A shell may have gaps between its marks, so its centre is a mean and needn't be a level. Weight in a distant band can pull a mark far out, and the centre too.", "Densities of states are of both spins, and are converged to about 5%, except beside narrow peaks and in dips. Those at the Fermi level are averaged over about 0.1 eV, so beside a steep edge they take in its tail.", "The rest of the states lies in shells that aren't named, such as most elements' outer s, or in no orbital, as between the atoms. Most metals' empty p shells aren't projected on, so their neighbours' counts and shares take in part of that weight.", "These states are calculated without spin–orbit coupling, which would split Ir 5d and Ta 5d."], "structure": {"cell": {"a": 3.924, "b": 12.035, "c": 3.866}, "sites": [["Ta", "4i", 0, 0.3434, 0], ["Ir", "2a", 0, 0, 0], ["Ir", "2c", 0.5, 0, 0.5], ["Ir", "4j", 0, 0.1657, 0.5]], "relaxed_in": "r²SCAN", "starting_structure": "a calculated one from the Open Quantum Materials Database"}, "values": {"filled_shells": {"Ta 5d": {"electrons_per_atom": 3.9, "centre_eV": -3.88, "lower_mark_eV": -6.7, "upper_mark_eV": -1.2}, "Ir 5d": {"electrons_per_atom": 7.9, "centre_eV": -3.87, "lower_mark_eV": -6.4, "upper_mark_eV": -1.4}}, "states_at_the_fermi_level_per_eV_per_atom": 0.42, "mean_states_per_eV_per_atom_in_ranges_from_the_fermi_level": {"−1.5 to 0 eV": 0.53, "−0.3 to 0 eV": 0.34, "0 to 0.3 eV": 0.56, "0 to 1.5 eV": 0.75}, "shares_at_the_fermi_level_percent": {"Ir 5d": 54, "Ta 5d": 37, "the rest": 9}, "states_at_the_fermi_level_per_eV_per_atom_of_its_element": {"Ta 5d": 0.46, "Ir 5d": 0.34}}, "ground_state": {"method": "r²SCAN", "program": "our DFT code", "energy_above_hull_meV_per_atom": 0, "magnetic_order": "none"}, "notes_on_the_results": {"notes": ["Within 1.5 eV of the Fermi level the density of states, per eV and atom and averaged over about 0.1 eV, is highest (1.21) at +1.40 eV. Within 1.5 eV of the Fermi level it is lowest (0.32) at −0.40 eV."]}, "run_times": {"this_property": ["Our DFT code, r²SCAN single point with density of states (6 atoms, 900 k-points, 5,508-point k-mesh for the density of states): 20 s on 16 vCPUs (AMD EPYC)."]}}